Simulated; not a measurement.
{"formula": "C14H8Cl2N2O", "space_group": "P-1", "property": "spin–orbit splittings at the band edges", "method": {"name": "r²SCAN with spin–orbit coupling", "program": "dft", "known_error": "In our tests on 11 semiconductors with no atom heavier than tellurium, r²SCAN's split-off energies were typically 5% under the measured ones (in Carrier and Wei, arXiv:cond-mat/0403409), while its gaps are usually too narrow, and its spin splittings have had only one test against measurement (Sakano et al., arXiv:1205.3005)."}, "notes": ["The bands, and so the gap, were made self-consistent with spin–orbit coupling, with no atom moved.", "The crystal has an inversion, which with time reversal keeps every level twofold, so no band's spins are split.", "Coordinates of k are in the reciprocal axes of the conventional cell.", "The remaining notes are on the crystal's structure and ground state.", "In a crystal of molecules, the gap in r²SCAN+rVV10 was typically 35 to 45% narrower than by G₀W₀ in our tests."], "values": {"r²SCAN_gap_without_the_coupling_eV": 3.27, "r²SCAN_gap_with_the_coupling_eV": 3.27, "valence_top_at": "zone-boundary point k = (0, 0.5, 0)", "conduction_bottom_at": "zone-boundary point k = (−0.5, 0.5, 0.5)", "valence_spin_splitting_meV": 0, "valence_spin_splitting_coefficient_α_eV_Å": 0, "conduction_spin_splitting_meV": 0, "conduction_spin_splitting_coefficient_α_eV_Å": 0}, "structure": {"cell": {"a": 3.742, "b": 10.885, "c": 14.518, "alpha": 99.04, "beta": 91.76, "gamma": 99.21}, "sites": [["C", "2i", 0.0084, 0.3176, 0.1904], ["C", "2i", 0.0338, 0.8294, 0.6976], ["C", "2i", 0.0745, 0.7096, 0.7163], ["C", "2i", 0.1078, 0.8667, 0.6125], ["C", "2i", 0.1751, 0.2866, 0.0535], ["C", "2i", 0.1896, 0.6262, 0.6438], ["C", "2i", 0.2241, 0.7815, 0.5431], ["C", "2i", 0.2628, 0.6613, 0.5575], ["C", "2i", 0.3066, 0.2392, 0.9643], ["C", "2i", 0.3484, 0.1125, 0.9468], ["C", "2i", 0.3957, 0.3167, 0.8974], ["C", "2i", 0.4258, 0.859, 0.2026], ["C", "2i", 0.4815, 0.0635, 0.8635], ["C", "2i", 0.4681, 0.7328, 0.1857], ["H", "2i", 0.0574, 0.1061, 0.2471], ["H", "2i", 0.0755, 0.9599, 0.5999], ["H", "2i", 0.2746, 0.0541, 0.9992], ["H", "2i", 0.3128, 0.8968, 0.2668], ["H", "2i", 0.361, 0.4146, 0.9102], ["H", "2i", 0.3541, 0.5963, 0.5025], ["H", "2i", 0.3875, 0.6716, 0.2361], ["H", "2i", 0.5169, 0.9654, 0.8512], ["O", "2i", 0.0901, 0.4029, 0.0686], ["N", "2i", 0.0214, 0.5763, 0.8398], ["N", "2i", 0.1289, 0.2296, 0.1259], ["Cl", "2i", 0.2523, 0.4759, 0.6568], ["Cl", "2i", 0.3315, 0.8257, 0.4365]], "relaxed_in": "r²SCAN+rVV10", "starting_structure": "a measured one from the Crystallography Open Database"}, "ground_state": {"method": "r²SCAN+rVV10", "program": "dft", "energy_above_hull_meV_per_atom": 368, "magnetic_order": "none"}, "notes_on_the_results": {"notes": ["Without the coupling, neither edge is a threefold level that lies clear of the other bands, so no split-off energy is given."]}, "run_times": {"this_property": ["r²SCAN single point, 2 runs (54 atoms): 5 s (20 k-points) and 30 s (72 k-points) on 16 vCPUs (Intel Xeon).", "r²SCAN single point with band energies, 2 runs (54 atoms, 20 k-points): 12 s (bands at 45 k-points) and 48 s (bands at 72 k-points) on 16 vCPUs (Intel Xeon).", "r²SCAN+SOC single point with band energies (54 atoms, 20 k-points, with a search for the band edges over many further k-points): 60 s on 16 vCPUs (Intel Xeon).", "Together these used 41 vCPU-minutes."]}}